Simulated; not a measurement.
{"formula": "IrSi", "space_group": "Pnma", "property": "relaxed structure and ground state", "method": {"name": "B3LYP", "program": "dft", "in_general": "The crystal is relaxed with density functional theory in a plane-wave PAW code, using B3LYP, a hybrid functional that was fitted to molecules, with a fifth of exact exchange, with spin. DFT starts from a learned potential's guess (PET-MAD or PET-OMat) where that lies near the starting structure, and from the starting structure too where the guess goes far. A few collinear magnetic orders are tried wherever a moment survives, and the relaxation keeps the starting symmetry unless such an order lowers it. All this is at 0 K, for perfectly ordered crystals, without zero-point energy, spin–orbit coupling, a Hubbard U or long-range dispersion forces. Here r²SCAN relaxes each crystal first and searches its magnetic orders. B3LYP then relaxes it again on a coarser k-mesh, and its energy is corrected to the usual mesh by the change that r²SCAN shows between the two. In HSE06, where we tested it, that leaves an error of about 2 meV per atom in an insulator, and up to 20 in a metal. Where both functionals give a crystal no moments and a gap of over 0.15 eV, and r²SCAN shows that the coarser mesh displaces its structure, that is corrected in the same way."}, "notes": ["B3LYP began from r²SCAN's result, and ran on a coarser k-mesh. Its energy is corrected to the usual mesh by the change that r²SCAN shows between the two, which in a metal leaves it uncertain by 5 to 20 meV per atom."], "structure": {"cell": {"a": 5.588, "b": 3.361, "c": 6.274}, "sites": [["Ir", "4c", -0.0114, 0.25, 0.2086], ["Si", "4c", 0.1802, 0.25, 0.5666]], "relaxed_in": "B3LYP", "starting_structure": "a measured one from the Crystallography Open Database", "before_relaxation": {"space_group": "Pnma", "cell": {"a": 5.558, "b": 3.211, "c": 6.273}, "sites": [["Ir", "4c", 0.005, 0.25, 0.2], ["Si", "4c", 0.19, 0.25, 0.57]]}}, "values": {"volume_Å3_per_atom": 14.73, "density_g_per_cm3": 12.42, "formation_energy_eV_per_atom": -0.712, "band_gap_eV": 0.0, "magnetic_order": "none"}, "measured": ["Measured at an unlisted temperature: a = 5.558 Å, b = 3.211 Å and c = 6.273 Å (Korst et al., Journal of Physical Chemistry 61, 1541, 1957; COD 1527672). The relaxed volume is 5.2% larger. In the measured cell, the relaxed fractional coordinates put every atom within 0.11 Å of its measured place."], "notes_on_the_results": {"notes": ["Relaxed IrSi: space group Pnma, 8 atoms in the primitive cell, 14.73 Å³ per atom, 12.42 g/cm³", "Neighbours: Ir has 6 Si at 2.39 to 2.65 Å and 4 Ir (2 at 2.84 and 2 at 3.11 Å). Si has 6 Ir at 2.39 to 2.65 Å and 2 Si at 2.75 Å.", "Formation energy: −0.712 eV per atom, from fcc Ir (space group Fm-3m) and Si (space group Fd-3m).", "Magnetism: no moments. No lower state with moments came from a search in r²SCAN, or from a start with high spins in B3LYP.", "r²SCAN had relaxed the crystal to 14.12 Å³ per atom.", "Band gap (B3LYP): none, so it is a metal."]}, "run_times": {"this_calculation": ["r²SCAN single point, 7 runs (8 atoms): from 3 s (108 k-points) to 14 s (320 k-points, spin-polarised, light settings) on 4 vCPUs, summing to 59 s.", "r²SCAN relaxation (8 atoms, 320 k-points, 9 steps): 10 s on 4 vCPUs (AMD EPYC 9R45).", "B3LYP single point, 3 runs (8 atoms, 108 k-points): from 30 s to 2.4 min (spin-polarised) on 16 vCPUs (AMD EPYC), summing to 4.6 min.", "B3LYP relaxation (8 atoms, 108 k-points, 11 steps): 3.4 min on 16 vCPUs (AMD EPYC).", "Together these used 2.2 vCPU-hours."]}}